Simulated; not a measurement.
{"title": "Ligand swap with a co-reactant, on α-cristobalite SiO₂(101) with 4.9 single silanols per nm²: first Sb(OEt)₃ binds at O–H and loses OEt as EtOH; and in this step Se(SiMe₃)₂ binds to the grafted group, whose OEt leaves with one SiMe₃", "sort": "ligand swap with a co-reactant", "process": "Steps of this sort occur in a co-reactant's half-cycle of atomic layer deposition. These molecules and this surface are one of many combinations that were calculated for comparison, and need not be a working process.", "equation": "O–Sb(OEt)₂* + Se(SiMe₃)₂ → O–Sb(OEt)(Se(SiMe₃))* + SiMe₃(OEt)", "notation": "A star marks what is bound to the surface. The atoms before a grafted atom count the surface's hydrogens that its ligands have taken, and it may be bonded to more. OEt is ethoxo and SiMe₃ is trimethylsilyl.", "surface": "α-cristobalite SiO₂(101) with 4.9 single silanols per nm², carrying the product of O–H* + Sb(OEt)₃ → O–Sb(OEt)₂* + EtOH. Its Sb atom is bonded to one O of the face's own", "molecules": ["Sb(OEt)₃, triethoxoantimony", "Se(SiMe₃)₂, bis(trimethylsilyl)selenium"], "series": [{"series": "on α-cristobalite SiO₂(101) with 4.9 single silanols per nm²: first M(OEt)₃ binds at O–H and loses OEt as EtOH; and in this step Se(SiMe₃)₂ binds to the grafted group, whose OEt leaves with one SiMe₃", "what_changes": "the central atom M", "here": "Sb"}, {"series": "on α-cristobalite SiO₂(101) with 4.9 single silanols per nm²: first SbL₃ binds at O–H and loses L as HL; and in this step Se(SiMe₃)₂ binds to the grafted group, whose L leaves with one SiMe₃", "what_changes": "the ligand L", "here": "OEt"}, {"series": "on α-cristobalite SiO₂(101) with 4.9 single silanols per nm²: first Sb(OEt)₃ binds at O–H and loses OEt as EtOH; and in this step a molecule binds to the grafted group, whose OEt leaves with one SiMe₃", "what_changes": "the molecule", "here": "Se(SiMe₃)₂"}], "method": {"slab": "The slab was cut from the bulk crystal, with two sheets of tetrahedra. Its lowest layers are held at the bulk's places, and their cut bonds are capped with H. Its top was annealed with the learned potential PET-MAD-S 1.6, and r²SCAN+rVV10 then chose among several forms. The cell has r²SCAN+rVV10's own lattice constants. For this record DFT relaxed all but the 40 held atoms of the slab's 128 (Si₃₂SbC₄H₂₅O₆₆), in a periodic cell of 12.86 by 12.86 Å at 99° (1.63 nm²) that is 30 Å high.", "dft": "Plane-wave PAW DFT in our DFT code, with a cutoff of 540 eV (around which the plane waves fade out), the Γ point alone, Gaussian smearing of 0.01 eV and a dipole correction. Each gas is one molecule in a box, at the same cutoff. Structures were converged on r²SCAN+rVV10's own forces, to 0.03 eV/Å unless a doubt says otherwise, by our optimiser, in which a learned potential only chooses the next point. Each energy is then a single point with a search for lower electronic states, magnetic ones included. The values in HSE06-D3(BJ), rev-vdW-DF2, RPBE and ωB97M-V are such single points on r²SCAN+rVV10's structures, and not those methods' own minima or saddles. RPBE has no dispersion term, so can put a state that dispersion binds, as it does a large adsorbed molecule, far too high.", "search": "Paths were searched with the potential PET-MAD (PET-MAD-S 1.6, learned from r²SCAN without spin), with D3(BJ) added. From 2 choices of reacting atoms it relaxed 224 poses with the bonds half made, tried to climb from 36 of them to saddles, and drove the bonds from 20 other starts, and found 25 paths, repeats included. A second learned potential made 182 further searches for saddles and relaxed 200 poses of the adsorbed gas. 9 of the lowest paths were then tried in DFT. The record gives one that runs downhill from the gas if there is one, and otherwise the lowest, preferring those without side reactions. Each saddle has a negative curvature in DFT, and was followed down on both sides. A lower path, or another reaction altogether, may exist. Any barrier between the gas and the path's start wasn't searched for in DFT.", "zero_point_terms": "They are harmonic, from the vibrations of 11 atoms at and around the reacting bonds, with all the others held. Each is for r²SCAN+rVV10's own states, and needn't suit a method whose value is between others. None is given for a value whose free molecule isn't wholly among those atoms. ", "warnings": "The optimiser's points go through the program's interface for dynamics, which can warn of a trajectory's energy whenever the search jumps to an unrelated structure. A real change of electronic state at a given structure shows against its single point, and is then listed as a doubt."}, "known_errors": ["This sort of step hasn't been checked against measurements. Where 17 of our saddles' energies from the gas were set against experiments, mostly for small molecules on silicon and metals, r²SCAN+rVV10 was off by 0.38 eV on average (70% of their mean size), and too low in 16. On the same structures the error was 0.30 eV (55%) in rev-vdW-DF2, 0.28 eV (51%) in RPBE.", "In 97 random steps of this kind, searched with one potential, a second search with twice the tries found a path more than 0.1 eV lower, or one with no barrier, in 16, where barriers averaged 0.9 eV. Three slower ones hadn't ended, and neither search can find a mechanism that wasn't among its routes.", "On our structures, mostly of non-metals, VASP's single points repeated 133 of r²SCAN+rVV10's barriers to 0.008 eV on average (1% of their mean size), and 159 reaction energies to 0.012 eV (1%). A finer k-mesh moved such values by under 0.01 eV on average (under 1%), and by 0.17 eV at most.", "Energies are electronic ones, extrapolated to no smearing, with no zero-point, thermal or entropy terms and no spin–orbit coupling. They hold for this slab and coverage, and the slab's size wasn't varied for this case."], "doubts": ["Some of these results are doubtful; see the notes after them."], "reacting_bonds": {"site_and_mechanism": "through a ring of four atoms", "bonds_to_form": ["Sb112–Se129", "Si131–O123"], "bonds_to_break": ["Se129–Si131"], "bonds_free_to_break_or_stay": ["Sb112–O123"]}, "outcome": "One saddle was found on the path.", "values": [{"quantity": "barrier", "definition": "The energy of the saddle less that of the adsorbed complex. The path itself starts 0.23 eV above the latter, and no barrier between those two was calculated.", "eV": {"r²SCAN+rVV10": 0.93, "HSE06-D3(BJ)": 1.13, "rev-vdW-DF2": 0.91, "RPBE": 1.22, "ωB97M-V": 1.02}, "agreement": "The slab's 4 methods with dispersion span 0.22 eV, or 24% of r²SCAN+rVV10's value.", "zero_point_term_to_add_eV": {"r²SCAN+rVV10": -0.01}}, {"quantity": "saddle's energy from the gas", "definition": "The energy of the saddle less that of the reactants apart. It's negative where the saddle lies below the gas's level.", "eV": {"r²SCAN+rVV10": 0.17, "HSE06-D3(BJ)": 0.16, "rev-vdW-DF2": 0.21, "RPBE": 1.48, "ωB97M-V": 0.2}, "agreement": "The slab's 4 methods with dispersion agree on the sign, and span 0.05 eV, or 29% of r²SCAN+rVV10's value. RPBE, without dispersion, has the same sign as r²SCAN+rVV10."}, {"quantity": "reverse barrier", "definition": "The energy of the saddle less that of the path's end.", "eV": {"r²SCAN+rVV10": 0.76, "HSE06-D3(BJ)": 0.78, "rev-vdW-DF2": 0.75, "RPBE": 0.75, "ωB97M-V": 0.79}, "agreement": "The slab's 4 methods with dispersion span 0.04 eV, or 5% of r²SCAN+rVV10's value.", "zero_point_term_to_add_eV": {"r²SCAN+rVV10": -0.02}}, {"quantity": "largest rise", "definition": "Each method's own largest rise from one state to a later one, between the reactants and the products, among the states that it calculated. In r²SCAN+rVV10 it's from the adsorbed complex to the saddle.", "eV": {"r²SCAN+rVV10": 0.93, "HSE06-D3(BJ)": 1.13, "rev-vdW-DF2": 0.91, "RPBE": 1.48, "ωB97M-V": 1.02}, "agreement": "The slab's 4 methods with dispersion span 0.22 eV, or 24% of r²SCAN+rVV10's value.", "zero_point_term_to_add_eV": {"r²SCAN+rVV10": -0.01}}, {"quantity": "adsorption energy", "definition": "The energy of the adsorbed complex less that of the reactants apart. It's negative where the gas binds, before it reacts. Only places near the reacting sites were searched.", "eV": {"r²SCAN+rVV10": -0.76, "HSE06-D3(BJ)": -0.97, "rev-vdW-DF2": -0.7, "RPBE": 0.26, "ωB97M-V": -0.82}, "agreement": "The slab's 4 methods with dispersion agree on the sign, and span 0.27 eV, or 36% of r²SCAN+rVV10's value. RPBE, without dispersion, has the opposite sign to r²SCAN+rVV10."}, {"quantity": "reaction energy", "definition": "The energy of the products apart less that of the reactants apart. It's negative where the step releases energy. The surface after was relaxed from this path's end, and may not be in its lowest form.", "eV": {"r²SCAN+rVV10": -0.75, "HSE06-D3(BJ)": -0.82, "rev-vdW-DF2": -0.72, "RPBE": -0.56, "ωB97M-V": -0.74}, "agreement": "The slab's 4 methods with dispersion agree on the sign, and span 0.10 eV, or 13% of r²SCAN+rVV10's value. RPBE, without dispersion, has the same sign as r²SCAN+rVV10."}, {"quantity": "reaction energy before anything leaves", "definition": "The energy of the path's end less that of the reactants apart.", "eV": {"r²SCAN+rVV10": -0.59, "HSE06-D3(BJ)": -0.61, "rev-vdW-DF2": -0.54, "RPBE": 0.73, "ωB97M-V": -0.59}, "agreement": "The slab's 4 methods with dispersion agree on the sign, and span 0.07 eV, or 12% of r²SCAN+rVV10's value. RPBE, without dispersion, has the opposite sign to r²SCAN+rVV10."}, {"quantity": "desorption energy of what leaves", "definition": "The energy of the products apart less that of the path's end. It includes the surface's relaxation afterwards, and no barrier to it was searched for.", "eV": {"r²SCAN+rVV10": -0.16, "HSE06-D3(BJ)": -0.2, "rev-vdW-DF2": -0.18, "RPBE": -1.29, "ωB97M-V": -0.15}, "agreement": "The slab's 4 methods with dispersion agree on the sign, and span 0.05 eV, or 31% of r²SCAN+rVV10's value. RPBE, without dispersion, has the same sign as r²SCAN+rVV10."}], "notes": ["A separate search over sites and conformers found no product of this equation alone that lies more than 0.05 eV below this path's.", "No rate is given, since the barrier or the vibrations that were calculated don't support one."], "states": {"about": "All of these are r²SCAN+rVV10's, unless a key names another method. An atom's number is its place in the cell, and a bonded neighbour is any atom within about 1.3 times the sum of the covalent radii, which at a saddle can be a mere contact. Energies count from the surface before the step, with any arriving gas far away. An imaginary wavenumber is from DFT's curvature along a direction that the optimiser's model gave, so its size is a lower limit. A slab's gap and edges are those of the whole thin slab at its k-points, surface states and underside included, so they aren't the material's own. Where a molecule has no bound empty level, its LUMO is a state of its box. The dipole is the whole cell's, and is positive where its positive end is on top.", "in_order": [{"state": "the surface before the step", "is": "a minimum", "lengths_Å": {"Sb112–O123": 1.94}, "bonded_neighbours_Å": {"Sb112": "O123 1.94, O98 1.95, O115 1.98", "O123": "C122 1.43, Sb112 1.94"}, "bader_charges_e": {"Sb112": 1.97, "O123": -1.19}, "gap_eV": {"r²SCAN+rVV10": 5.04, "HSE06-D3(BJ)": 6.09}, "band_edges_from_the_vacuum_eV": {"r²SCAN+rVV10": {"highest_filled": -6.73, "lowest_empty": -1.69}, "HSE06-D3(BJ)": {"highest_filled": -7.54, "lowest_empty": -1.44}}, "dipole_e_Å": 0.18}, {"state": "the arriving gas", "is": "a molecule of Si₂C₆H₁₈Se", "lengths_Å": {"Se129–Si131": 2.29}, "bonded_neighbours_Å": {"Se129": "Si144 2.29, Si131 2.29", "Si131": "C133 1.87, C132 1.87, C130 1.87, Se129 2.29"}, "bader_charges_e": {"Se129": -1.32, "Si131": 2.82}, "homo_lumo_gap_eV": {"r²SCAN+rVV10": 5.25, "HSE06-D3(BJ)": 5.38}}, {"state": "the adsorbed complex", "is": "a minimum off the path, the lowest that was found with the gas whole, which may lie at another site", "energy_eV": -0.76, "lengths_Å": {"Se129–Si131": 2.31, "Se129–H111": 2.51, "Se129–Sb112": 3.86}, "bonded_neighbours_Å": {"H111": "O107 0.97", "Sb112": "O123 1.95, O98 1.95, O115 1.99", "Se129": "Si144 2.30, Si131 2.31", "Si131": "C130 1.86, C133 1.86, C132 1.87, Se129 2.31"}, "bader_charges_e": {"H111": 0.61, "Sb112": 1.97, "Se129": -1.29, "Si131": 2.82, "sum over the atoms from the gas": 0.07}, "gap_eV": {"r²SCAN+rVV10": 4.4, "HSE06-D3(BJ)": 5.1}, "dipole_e_Å": 0.61}, {"state": "the path's start", "is": "a minimum", "energy_eV": -0.53, "lengths_Å": {"Sb112–Se129": 3.28, "Si131–O123": 3.53, "Se129–Si131": 2.31, "Sb112–O123": 1.96}}, {"state": "the saddle", "is": "a saddle", "energy_eV": 0.17, "lengths_Å": {"Sb112–Se129": 2.82, "Si131–O123": 1.94, "Se129–Si131": 2.69, "Sb112–O123": 2.12}, "angles_deg": {"Si131–Se129–Sb112": 79, "O123–Sb112–Se129": 71, "Se129–Si131–O123": 76, "Sb112–O123–Si131": 121}, "imaginary_wavenumber_per_cm": 83, "bonded_neighbours_Å": {"Sb112": "O115 1.98, O98 2.04, O123 2.12, Se129 2.82", "O123": "C122 1.46, Si131 1.94, Sb112 2.12", "Se129": "Si144 2.30, Si131 2.69, Sb112 2.82", "Si131": "C132 1.87, C133 1.89, C130 1.90, O123 1.94, Se129 2.69"}, "bader_charges_e": {"Sb112": 1.85, "O123": -1.3, "Se129": -1.1, "Si131": 2.84}, "gap_eV": {"r²SCAN+rVV10": 4.12, "HSE06-D3(BJ)": 4.79}, "dipole_e_Å": 0.21}, {"state": "the path's end", "is": "a minimum", "energy_eV": -0.59, "lengths_Å": {"Sb112–Se129": 2.75, "Si131–O123": 1.73, "Se129–Si131": 3.77, "Sb112–O123": 2.28}, "bonded_neighbours_Å": {"Sb112": "O115 1.98, O98 2.09, O123 2.28, Se129 2.75", "O123": "C122 1.47, Si131 1.73, Sb112 2.28", "Se129": "Si144 2.28, Sb112 2.75", "Si131": "O123 1.73, C130 1.85, C132 1.86, C133 1.86"}, "bader_charges_e": {"Sb112": 1.79, "O123": -1.37, "Se129": -1.12, "Si131": 3.02}, "gap_eV": {"r²SCAN+rVV10": 3.3, "HSE06-D3(BJ)": 3.93}, "dipole_e_Å": 0.14}, {"state": "the surface after the step", "is": "a minimum", "lengths_Å": {"Sb112–Se129": 2.54}, "bonded_neighbours_Å": {"Sb112": "O98 1.95, O115 1.98, Se129 2.54", "Se129": "Si144 2.31, Sb112 2.54"}, "bader_charges_e": {"Sb112": 1.65, "Se129": -0.99}, "gap_eV": {"r²SCAN+rVV10": 3.99, "HSE06-D3(BJ)": 4.69}, "band_edges_from_the_vacuum_eV": {"r²SCAN+rVV10": {"highest_filled": -5.84, "lowest_empty": -1.85}, "HSE06-D3(BJ)": {"highest_filled": -6.28, "lowest_empty": -1.59}}, "dipole_e_Å": 0.31}, {"state": "the leaving gas", "is": "a molecule of SiC₅H₁₄O", "lengths_Å": {"Si131–O123": 1.65}, "bonded_neighbours_Å": {"O123": "C122 1.42, Si131 1.65", "Si131": "O123 1.65, C133 1.86, C130 1.87, C132 1.87"}, "bader_charges_e": {"O123": -1.42, "Si131": 3.05}, "homo_lumo_gap_eV": {"r²SCAN+rVV10": 6.22, "HSE06-D3(BJ)": 6.65}}]}, "structures": {"about": "Positions in Å of the reacting groups and the atoms that hold them, with the vacuum along +z. The slab is periodic in its plane, so two bonded atoms may be printed a cell apart. The minima and saddles are r²SCAN+rVV10's.", "the path's start": "O98 1.21 11.37 13.77; Sb112 2.14 11.07 15.50; O115 2.38 13.04 15.64; C121 -0.96 9.29 15.54; C122 -0.82 10.77 15.86; O123 0.43 11.07 16.47; H124 -0.79 8.69 16.43; H125 -0.24 8.98 14.78; H126 -1.96 9.08 15.16; H127 -0.96 11.37 14.95; H128 -1.59 11.07 16.58; Se129 3.25 10.85 18.58; C130 1.91 11.32 21.66; Si131 1.38 11.28 19.87; C132 0.03 10.01 19.63; C133 0.82 12.97 19.31; H134 2.29 10.35 21.98; H135 2.71 12.05 21.82; H136 1.07 11.58 22.30; H137 0.32 9.03 20.00; H138 -0.23 9.94 18.58; H139 -0.86 10.33 20.19; H140 0.56 12.94 18.25; H141 1.61 13.71 19.46; H142 -0.05 13.29 19.87; C143 2.05 7.74 17.55; Si144 3.44 8.55 18.49; C145 5.04 8.30 17.58; C146 3.52 7.87 20.23; H147 2.01 8.08 16.51; H148 1.07 7.93 17.99; H149 2.21 6.66 17.53; H150 4.97 8.71 16.57; H151 5.88 8.77 18.08; H152 5.26 7.23 17.48; H153 2.58 8.03 20.77; H154 3.70 6.80 20.21; H155 4.32 8.35 20.80", "the saddle": "O98 1.23 11.36 13.80; Sb112 2.29 11.00 15.50; O115 2.46 12.98 15.51; C121 -0.71 9.05 15.30; C122 -0.77 10.51 15.66; O123 0.40 10.91 16.44; H124 -0.70 8.41 16.18; H125 0.19 8.82 14.71; H126 -1.57 8.79 14.68; H127 -0.84 11.15 14.78; H128 -1.65 10.70 16.29; Se129 2.63 11.15 18.30; C130 0.53 12.98 19.55; Si131 0.04 11.88 18.07; C132 -1.02 10.56 18.88; C133 -0.83 13.23 17.08; H134 0.95 12.41 20.37; H135 1.26 13.75 19.27; H136 -0.37 13.50 19.89; H137 -0.44 10.10 19.69; H138 -1.37 9.77 18.23; H139 -1.88 11.04 19.34; H140 -1.41 12.91 16.21; H141 -0.06 13.92 16.73; H142 -1.49 13.80 17.74; C143 1.63 7.85 17.80; Si144 2.98 8.89 18.53; C145 4.60 8.50 17.68; C146 3.11 8.57 20.37; H147 1.59 7.94 16.71; H148 0.65 8.11 18.20; H149 1.82 6.80 18.03; H150 4.52 8.65 16.60; H151 5.41 9.13 18.05; H152 4.87 7.46 17.85; H153 2.17 8.80 20.88; H154 3.35 7.52 20.55; H155 3.90 9.18 20.82", "the path's end": "O98 1.18 11.40 13.79; Sb112 2.30 10.99 15.51; O115 2.49 12.96 15.52; C121 -0.24 8.75 15.56; C122 -0.77 10.16 15.61; O123 0.16 11.07 16.30; H124 -0.03 8.38 16.56; H125 0.67 8.67 14.96; H126 -0.99 8.11 15.10; H127 -0.93 10.58 14.61; H128 -1.71 10.19 16.15; Se129 2.94 10.79 18.17; C130 0.50 13.44 17.98; Si131 -0.58 12.00 17.56; C132 -0.85 10.85 18.99; C133 -2.20 12.63 16.90; H134 1.46 13.15 18.39; H135 0.67 14.08 17.11; H136 -0.03 14.03 18.73; H137 0.10 10.50 19.39; H138 -1.45 9.98 18.70; H139 -1.40 11.37 19.79; H140 -2.99 11.88 16.86; H141 -2.11 13.06 15.90; H142 -2.56 13.43 17.56; C143 3.30 7.62 16.83; Si144 4.17 8.89 17.89; C145 5.83 9.30 17.11; C146 4.46 8.18 19.59; H147 3.15 7.95 15.80; H148 2.33 7.36 17.25; H149 3.90 6.70 16.79; H150 5.72 9.83 16.16; H151 6.41 9.95 17.77; H152 6.42 8.39 16.93; H153 3.51 7.90 20.06; H154 5.09 7.28 19.53; H155 4.96 8.90 20.24"}, "notes_on_the_results": {"doubts": ["The products apart lie below the path's end, so the surface or the molecule has rearranged, and the desorption energy is no plain binding energy."]}, "run_times": ["search for the lowest product with the learned potential PET-MAD and D3(BJ), 2 runs (137 to 155 atoms): 765 to 1,193 s each on 16 vCPUs (AMD EPYC).", "first guesses at the step's saddles with the learned potential PET-MAD and D3(BJ), 2 runs (137 to 155 atoms): 489 to 549 s each on 16 vCPUs (AMD EPYC, Intel Xeon).", "relaxations with a learned potential, and not DFT, 3 runs (128 to 155 atoms): 38 to 60 s each on one shared H100.", "checks of the proposed structures with the learned potential PET-MAD and D3(BJ), 3 runs (137 to 155 atoms): 57 to 399 s each on 8 vCPUs (AMD EPYC, Intel Xeon).", "r²SCAN+rVV10 relaxation in our DFT code, with the learned potential PET-MAD choosing the steps, 16 runs (112 to 155 atoms): 32 to 340 s each on 16 vCPUs (AMD EPYC, Intel Xeon).", "r²SCAN+rVV10 single point in our DFT code, with a search for lower electronic states, 19 runs (112 to 155 atoms): 43 to 191 s each on 16 vCPUs (AMD EPYC, AMD EPYC 9755, Intel Xeon, Intel Xeon 6975P-C, Intel Xeon Platinum 8488C).", "r²SCAN+rVV10 relaxation of a molecule in our DFT code, with the learned potential PET-MAD choosing the steps, 2 runs (25 to 27 atoms): 38 to 63 s each on 16 vCPUs (AMD EPYC, Intel Xeon).", "r²SCAN+rVV10 single point of a molecule in our DFT code, with a search for lower electronic states, 2 runs (25 to 27 atoms): 34 to 55 s each on 16 vCPUs (AMD EPYC, Intel Xeon Platinum 8488C).", "search for the step's paths with the learned potential PET-MAD and D3(BJ) (155 atoms): 5,598 s on 16 vCPUs (AMD EPYC).", "searches for saddles and their ends with a learned potential, and not DFT, 3 runs (155 atoms): 27 to 243 s each on one shared H100.", "turning groups about their bonds, with no energies: 5 s on 4 vCPUs (AMD EPYC).", "r²SCAN+rVV10 search for saddles and their ends in our DFT code, with the learned potential PET-MAD choosing the steps (155 atoms): 2,602 s on 16 vCPUs (Intel Xeon).", "r²SCAN+rVV10 relaxation of a molecule in our DFT code, with the learned potential PET-MAD choosing the steps (21 atoms): 100 s on 8 vCPUs (Intel Xeon).", "r²SCAN+rVV10 single point of a molecule in our DFT code, with a search for lower electronic states (21 atoms): 88 s on 8 vCPUs (Intel Xeon).", "rev-vdW-DF2 single point of a molecule in our DFT code, with a search for lower electronic states (27 atoms): 26 s on 16 vCPUs (AMD EPYC).", "RPBE single point of a molecule in our DFT code, with a search for lower electronic states (27 atoms): 13 s on 16 vCPUs (AMD EPYC).", "HSE06-D3(BJ) single point of a molecule in our DFT code, with a search for lower electronic states (27 atoms): 12 s on one H200.", "ωB97M-V single point of a molecule in our DFT code, with a search for lower electronic states (27 atoms): 18 s on one H200.", "rev-vdW-DF2 single point of a molecule in our DFT code, with a search for lower electronic states (21 atoms): 32 s on 8 vCPUs (AMD EPYC).", "RPBE single point of a molecule in our DFT code, with a search for lower electronic states (21 atoms): 47 s on 8 vCPUs (Intel Xeon).", "HSE06-D3(BJ) single point of a molecule in our DFT code, with a search for lower electronic states (21 atoms): 42 s on 16 vCPUs (Intel Xeon).", "ωB97M-V single point of a molecule in our DFT code, with a search for lower electronic states (21 atoms): 89 s on 16 vCPUs (AMD EPYC).", "rev-vdW-DF2 single point in our DFT code, with a search for lower electronic states (128 atoms): 92 s on 16 vCPUs (Intel Xeon).", "RPBE single point in our DFT code, with a search for lower electronic states (128 atoms): 43 s on 16 vCPUs (AMD EPYC).", "HSE06-D3(BJ) single point in our DFT code, with a search for lower electronic states (128 atoms): 512 s on 16 vCPUs (Intel Xeon).", "ωB97M-V single point in our DFT code, with a search for lower electronic states (128 atoms): 783 s on 16 vCPUs (AMD EPYC).", "rev-vdW-DF2 single points on 4 structures in our DFT code, with a search for lower electronic states (155 atoms): 258 s on 16 vCPUs (AMD EPYC).", "RPBE single points on 4 structures in our DFT code, with a search for lower electronic states (155 atoms): 250 s on 16 vCPUs (Intel Xeon).", "HSE06-D3(BJ) single points on 4 structures in our DFT code, with a search for lower electronic states (155 atoms): 3,334 s on 16 vCPUs (Intel Xeon).", "ωB97M-V single points on 4 structures in our DFT code, with a search for lower electronic states (155 atoms): 8,429 s on 16 vCPUs (Intel Xeon).", "r²SCAN+rVV10 force constants by finite differences in our DFT code, 6 runs (27 to 155 atoms): 196 to 1,107 s each on 16 vCPUs (AMD EPYC, Intel Xeon).", "r²SCAN+rVV10 force constants by finite differences in our DFT code (21 atoms): 189 s on 8 vCPUs (AMD EPYC)."]}